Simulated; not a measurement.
{"formula": "ScTi2", "space_group": "Pmmn", "property": "plasma frequency and Fermi velocity", "method": {"name": "r²SCAN", "program": "The DFT code and BoltzTraP2 26.3.1", "known_error": "In our tests on 28 metals, its plasma frequencies missed the measured ones by 13% in the median and were mostly too high, most of all in the magnets Fe and FeSn, at 1.7 and 2.6 times the measured."}, "notes": ["BoltzTraP2 interpolated the bands from 2632 irreducible k-points. The sums over the Fermi surface are at 300 K, without spin–orbit coupling. The plasma frequency is Drude's, unscreened. All electrons are taken to have one mean free path λ, which isn't calculated. Correlations that make electrons heavier are left out.", "These are the figures of the magnetic order that is given, and can change much with that order."], "caution": "The crystal's structure or ground state is in some doubt; see the notes after the results.", "values": {"plasma_frequency_eV": 2.11, "rms_fermi_velocity_1e5_m_per_s": 2.27, "resistivity_times_mean_free_path_1e-16_ohm_m2": 27.5, "lowest_plasma_frequency_eV": 2.01, "highest_plasma_frequency_eV": 2.17, "resistivity_times_mean_free_path_along_best_axis_1e-16_ohm_m2": 24.3, "resistivity_times_mean_free_path_along_worst_axis_1e-16_ohm_m2": 32.8, "spin_polarisation_of_current_percent": -3}, "structure": {"origin_choice": 2, "cell": {"a": 4.789, "b": 9.151, "c": 5.366}, "sites": [["Sc", "4e", 0.25, 0.0849, 0.0931], ["Ti", "2a", 0.25, 0.25, 0.5944], ["Ti", "2b", 0.25, 0.75, 0.1052], ["Ti", "4e", 0.25, 0.5906, 0.5724]], "relaxed_in": "r²SCAN", "starting_structure": "a calculated one from the Open Quantum Materials Database"}, "ground_state": {"method": "r²SCAN", "program": "dft", "energy_above_hull_meV_per_atom": 82, "magnetic_order": "ferrimagnetic", "kind_of_order_is_decided_in_this_method": false}, "notes_on_the_results": {"notes": ["The plasma frequency is 2.17 eV along c, 2.13 along a and 2.01 along b, with a root mean square of 2.11.", "The resistivity times λ is 24.3 × 10⁻¹⁶ Ω m² along a, 26.8 along c and 32.8 along b, with a harmonic mean of 27.5.", "The mean plasma frequency is 1.47 eV for the majority spin and 1.51 eV for the minority spin, which add in squares. In these sums the two spins have 0.35 and 0.30 states per eV and atom, with root-mean-square velocities of 2.15 and 2.39 × 10⁵ m/s. With one relaxation time, the current's spin polarisation is 3%, in favour of the minority spin.", "The remaining notes are on the crystal's structure and ground state.", "Another structure of this formula, one from OQMD in space group Cmcm, lies 23 meV per atom below the crystal.", "DFT often gives a metal weak moments that the real one lacks, so this one's may not be real."]}, "run_times": {"this_property": ["r²SCAN single point with band energies, 13 runs (12 atoms, 392 k-points, spin-polarised): from 39 s (bands at 69 k-points) to 1.9 min (bands at 495 k-points) on 16 vCPUs (Intel Xeon), summing to 17 min.", "BoltzTraP2, band interpolation and Boltzmann transport, 5 runs (12 atoms): from 6 s (32 bands, 69 irreducible k-points) to 44 s (32 bands, 2,632 irreducible k-points) on 4 vCPUs, summing to 73 s.", "Together these used 4.6 vCPU-hours."]}}